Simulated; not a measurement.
{"material": "amorphous Ge₁₅Se₇₅Te₁₀", "family": "selector and phase-change alloys", "design": {"base": "Se", "second": "Ge", "second_percent": 15, "third": "Te", "third_percent": 10, "fourth": null, "fourth_percent": 0}, "nominal_atomic_percent": {"Ge": 15.0, "Se": 75.0, "Te": 10.0}, "method": "One cell of this glass, which learned potentials quenched from the melt and DFT then relaxed. One cell's values scatter about the glass's. The melts were cooled under a load, which was chosen to bring six trial glasses near their measured densities. So fast a quench leaves more disorder than a real glass has, and the composition may really crystallise or unmix. VASP then calculated the cells in r²SCAN+rVV10 at one k-point, without spin. A cell counts as relaxed if no force is over 0.15 eV/Å. A learned potential proposes how the ions follow a strain or a field, and directions in which it slides are pinned. That can leave one cell's modulus a fifth too high. The moduli are Voigt's averages, an upper bound. Neighbours are counted within 0.4 Å of the sum of their covalent radii but not across four-membered rings, and their means are over the atoms. The mean bond length averages each kind of bond's median. The formation energy is from the elements' crystals and molecules, whose runs had their own cutoff and k-meshes, with no correction. The electrons' responses are plain r²SCAN's. The spectrum is of independent electrons on a finer mesh, with the empty bands raised by HSE06's shift. Tauc's line is fitted where α is 100,000 to 400,000 per cm. The index is at 1550 nm, from that spectrum alone. The index leaves out the defects' absorption, below the Tauc gap or under 0.25 eV in r²SCAN. A nearly gapless cell's index can be a fifth from the others'.", "check_against_measurements": {"summary": "Against measurements on chalcogenide films and glasses, this method's mean error, and its root-mean-square error in a change, were: density 3% low and 4% (32 cases, and 1 with no value); Young's modulus 14% low and 20% (32 cases); index 7% high and 11% (18 cases); dielectric constant κ 4% high and 24% (8 cases, and 2 with no value); Tauc gap 22% low and 29% (27 cases). Over amorphous materials of all sorts, they were 1% high and 2% for 50 bond lengths, and 1% high and 13% for 53 coordination numbers. Between like materials the Tauc gap did no better than predicting no change. There were too few cases to judge dielectric constant κ. No formation energy or thermal conductivity was compared.", "properties": {"density": {"bar": "met", "least_change_taken_as_resolved": "10%"}, "Young's modulus": {"bar": "missed, with an error in a change of 20%, against a bar of 13% and 44% for predicting no change", "least_change_taken_as_resolved": "22%"}, "refractive index": {"bar": "missed, with an error in a change of 11%, against a bar of 3.5% and 22% for predicting no change", "least_change_taken_as_resolved": "13%"}, "mean bond length": {"bar": "missed, with an error in a change of 2.7% among films, against a bar of 2% and 22% for predicting no change", "least_change_taken_as_resolved": "4%"}, "mean coordination number": {"bar": "missed, with an error in a change of 13% (15% among films), against a bar of 10% and 69% for predicting no change", "least_change_taken_as_resolved": "17%"}}, "failed": {"Tauc gap, between like materials": "an error in a change of 29%, against a bar of 9% and 24% for predicting no change"}}, "atoms_in_the_cell": {"Ge": 15, "Se": 75, "Te": 10}, "density_g_per_cm3": 4.395, "youngs_modulus_gpa": 13.17, "mean_coordination": 2.34, "mean_bond_length_angstrom": 2.413, "formation_energy_ev_per_atom": -0.038, "static_dielectric_constant": 12.253, "refractive_index": 2.761, "tauc_gap_ev": 1.458, "bulk_modulus_gpa": 11.294, "shear_modulus_gpa": 5.043, "electronic_dielectric_constant": 7.367, "hse06_gap_between_levels_at_gamma_ev": 1.231, "failures": [], "structure_from_the_learned_potential": {"cubic_cell_side_angstrom": 14.753, "positions_angstrom": {"Ge": [[2.13, 3.661, 0.848], [10.949, 2.721, 8.369], [6.536, 13.819, 10.807], [13.329, 13.947, 14.482], [0.55, 12.544, 5.919], [9.226, 9.146, 8.956], [1.569, 8.422, 10.683], [2.671, 5.22, 10.45], [2.607, 10.668, 13.167], [3.705, 14.725, 6.398], [8.958, 7.63, 14.576], [7.247, 4.316, 4.765], [7.648, 9.972, 1.273], [1.31, 14.212, 13.17], [12.878, 0.062, 7.174]], "Se": [[11.29, 5.671, 12.769], [14.293, 1.903, 7.461], [13.054, 7.365, 3.273], [4.335, 4.628, 12.033], [1.966, 3.358, 9.16], [5.11, 12.898, 9.088], [6.92, 8.747, 14.115], [6.644, 12.796, 6.075], [7.285, 8.579, 10.228], [6.104, 9.633, 3.06], [5.102, 3.555, 4.453], [2.018, 5.476, 5.762], [8.956, 2.027, 13.861], [13.279, 7.644, 0.91], [11.357, 9.358, 10.093], [0.886, 6.297, 11.555], [3.581, 14.661, 8.783], [7.16, 9.826, 6.55], [7.659, 6.675, 4.523], [6.101, 7.325, 2.808], [1.884, 8.043, 8.386], [9.732, 3.174, 10.394], [3.622, 9.205, 11.596], [0.931, 3.138, 13.575], [8.682, 14.532, 10.065], [7.942, 4.101, 13.597], [7.572, 6.491, 11.213], [12.337, 1.217, 0.491], [10.593, 0.685, 7.22], [2.376, 1.841, 5.772], [14.636, 10.013, 11.188], [9.877, 12.543, 10.219], [8.408, 11.317, 8.462], [8.77, 3.361, 3.168], [0.569, 12.6, 8.284], [9.644, 8.123, 6.818], [5.886, 0.316, 5.589], [0.352, 9.956, 13.489], [3.829, 6.69, 8.945], [13.89, 14.088, 12.187], [12.548, 9.628, 8.066], [10.125, 4.557, 7.068], [0.752, 13.756, 0.678], [13.757, 14.15, 5.055], [3.788, 10.538, 0.473], [13.141, 3.36, 8.976], [12.087, 3.528, 3.452], [5.023, 9.262, 7.341], [5.487, 0.939, 11.825], [2.518, 8.772, 1.447], [12.126, 11.912, 0.181], [8.106, 12.331, 4.308], [9.715, 8.875, 1.701], [12.407, 12.019, 2.485], [10.254, 13.003, 5.0], [13.033, 12.965, 8.676], [8.777, 5.411, 0.661], [10.616, 7.933, 12.878], [3.685, 8.963, 5.41], [8.002, 12.288, 0.94], [14.603, 10.418, 5.008], [7.879, 3.838, 7.041], [6.691, 11.879, 12.16], [14.299, 3.716, 3.969], [3.928, 5.234, 0.62], [2.843, 12.761, 12.09], [10.649, 14.625, 3.275], [11.97, 7.56, 7.164], [2.479, 7.0, 14.681], [2.938, 1.718, 1.912], [2.797, 12.845, 5.196], [0.574, 4.987, 2.168], [14.634, 11.048, 2.773], [3.812, 6.721, 4.71], [2.412, 1.53, 12.703]], "Te": [[10.996, 5.432, 10.15], [11.021, 5.964, 3.617], [11.366, 2.022, 12.956], [3.507, 3.827, 7.028], [13.392, 5.247, 0.095], [8.317, 0.837, 3.038], [5.836, 14.721, 14.224], [5.395, 2.025, 1.207], [8.975, 12.152, 13.272], [6.092, 4.661, 10.186]]}}, "structure_relaxed_by_dft": {"cubic_cell_side_angstrom": 14.63, "positions_angstrom": {"Ge": [[2.044, 3.537, 0.816], [10.868, 2.719, 8.376], [6.375, 13.664, 10.601], [13.176, 13.854, 14.412], [0.524, 12.398, 5.892], [9.255, 9.198, 8.758], [1.507, 8.313, 10.591], [2.708, 5.132, 10.354], [2.608, 10.541, 13.029], [3.601, 0.035, 6.267], [9.22, 7.613, 14.55], [7.101, 4.25, 4.797], [7.624, 9.858, 1.255], [1.277, 14.092, 13.035], [12.735, 0.028, 7.168]], "Se": [[11.899, 6.217, 12.325], [14.168, 1.869, 7.424], [12.842, 7.283, 3.527], [4.43, 4.597, 11.894], [1.962, 3.269, 9.099], [4.982, 12.783, 8.852], [7.049, 8.452, 14.046], [6.467, 12.726, 5.88], [7.339, 8.64, 10.081], [6.017, 9.448, 2.983], [4.963, 3.508, 4.396], [1.872, 5.519, 5.637], [8.846, 2.087, 13.711], [13.047, 7.378, 1.153], [11.327, 9.442, 9.957], [0.924, 6.176, 11.514], [3.53, 0.017, 8.657], [7.263, 9.726, 6.297], [7.434, 6.638, 4.797], [6.174, 7.137, 2.802], [1.747, 7.893, 8.29], [9.725, 3.18, 10.447], [3.6, 9.119, 11.4], [0.775, 3.072, 13.463], [8.507, 14.496, 10.013], [8.131, 4.284, 13.491], [7.649, 6.548, 11.081], [12.186, 1.229, 0.611], [10.461, 0.685, 7.225], [2.254, 1.877, 5.603], [14.452, 9.873, 11.189], [9.757, 12.508, 10.097], [8.387, 11.322, 8.179], [8.501, 3.4, 3.035], [0.583, 12.463, 8.26], [9.725, 8.084, 6.693], [5.777, 0.377, 5.407], [0.411, 9.72, 13.471], [3.757, 6.641, 8.787], [13.706, 14.048, 12.1], [12.658, 9.495, 7.99], [9.926, 4.495, 7.065], [0.752, 13.633, 0.674], [13.561, 13.956, 5.034], [3.908, 10.384, 0.395], [13.074, 3.401, 8.905], [11.796, 3.441, 3.671], [5.185, 9.112, 7.228], [5.268, 0.899, 11.581], [2.502, 8.773, 1.418], [11.982, 11.809, 0.202], [7.923, 12.281, 4.09], [9.756, 8.946, 1.812], [12.317, 11.911, 2.495], [10.029, 12.868, 4.942], [12.92, 12.825, 8.679], [9.297, 5.377, 0.671], [10.659, 8.176, 12.733], [3.661, 8.976, 5.431], [7.815, 12.168, 0.79], [14.506, 10.25, 4.984], [7.75, 3.554, 6.999], [6.531, 11.728, 11.969], [13.886, 3.42, 4.437], [3.737, 5.213, 0.601], [2.746, 12.618, 11.9], [10.559, 14.554, 3.287], [12.027, 7.395, 7.19], [2.326, 7.013, 14.51], [3.002, 1.615, 1.762], [2.735, 12.754, 5.103], [0.522, 4.661, 2.379], [14.506, 10.825, 2.735], [3.59, 6.781, 4.559], [2.327, 1.562, 12.524]], "Te": [[10.961, 5.508, 10.066], [10.771, 5.924, 3.845], [11.284, 2.021, 12.905], [3.419, 3.827, 6.87], [13.243, 4.874, 0.701], [8.218, 0.854, 2.938], [5.729, 14.524, 13.955], [5.432, 1.99, 1.027], [8.856, 12.029, 12.995], [6.189, 4.72, 10.049]]}}, "run_times": ["melt and quench on a learned NEP in LAMMPS, and an anneal on PET-MAD-S 1.6, 6 runs (100 atoms): 1,051 to 1,116 s each on 4 vCPUs (AMD EPYC).", "r²SCAN+rVV10 relaxation in VASP, 6 runs (100 atoms): 512 to 1,817 s each on 16 vCPUs (AMD EPYC).", "r²SCAN response to a field in VASP, 4 runs (100 atoms): 1,012 to 2,303 s each on 16 vCPUs (AMD EPYC, Intel Xeon).", "r²SCAN+rVV10 force constants in VASP, 4 runs (100 atoms): 459 to 954 s each on 16 vCPUs (AMD EPYC).", "r²SCAN+rVV10 elastic constants in VASP, 6 runs (100 atoms): 657 to 1,423 s each on 16 vCPUs (AMD EPYC, Intel Xeon).", "HSE06 levels in VASP, 4 runs (100 atoms): 156 to 353 s each on 16 vCPUs (AMD EPYC, Intel Xeon).", "r²SCAN optical spectrum in VASP, 4 runs (100 atoms): 467 to 977 s each on 16 vCPUs (AMD EPYC)."]}